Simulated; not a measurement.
{"formula": "MgZr2In2", "space_group": "P4/mbm", "property": "plasma frequency and Fermi velocity", "method": {"name": "r²SCAN", "program": "The DFT code and BoltzTraP2 26.3.1", "known_error": "In our tests on 28 metals, its plasma frequencies missed the measured ones by 13% in the median and were mostly too high, most of all in the magnets Fe and FeSn, at 1.7 and 2.6 times the measured."}, "notes": ["BoltzTraP2 interpolated the bands from 240 irreducible k-points. The sums over the Fermi surface are at 300 K, without spin–orbit coupling. The plasma frequency is Drude's, unscreened. All electrons are taken to have one mean free path λ, which isn't calculated. Correlations that make electrons heavier are left out."], "values": {"plasma_frequency_eV": 2.03, "rms_fermi_velocity_1e5_m_per_s": 2.86, "resistivity_times_mean_free_path_1e-16_ohm_m2": 36.5, "lowest_plasma_frequency_eV": 1.99, "highest_plasma_frequency_eV": 2.1, "resistivity_times_mean_free_path_along_best_axis_1e-16_ohm_m2": 33.0, "resistivity_times_mean_free_path_along_worst_axis_1e-16_ohm_m2": 38.6}, "structure": {"cell": {"a": 7.474, "c": 4.076}, "sites": [["Mg", "2a", 0, 0, 0], ["Zr", "4h", 0.1738, 0.6738, 0.5], ["In", "4g", 0.3692, 0.8692, 0]], "relaxed_in": "r²SCAN", "starting_structure": "a calculated one from the Alexandria database"}, "ground_state": {"method": "r²SCAN", "program": "dft", "energy_above_hull_meV_per_atom": 114, "magnetic_order": "none"}, "notes_on_the_results": {"notes": ["The plasma frequency is 1.99 eV in the ab plane and 2.10 along c, with a root mean square of 2.03. On their own k-mesh, these sums have 0.44 states per eV and atom at the Fermi level.", "The resistivity times λ is 38.6 × 10⁻¹⁶ Ω m² in the ab plane and 33.0 along c, with a harmonic mean of 36.5."]}, "run_times": {"this_property": ["r²SCAN single point with band energies (10 atoms, 192 k-points, bands at 48 k-points): 18 s on 4 vCPUs (Intel Xeon).", "r²SCAN single point with band energies, 4 runs (10 atoms, 192 k-points): from 9 s (bands at 105 k-points) to 31 s (bands at 320 k-points) on 16 vCPUs (Intel Xeon), summing to 74 s.", "BoltzTraP2, band interpolation and Boltzmann transport, 3 runs (10 atoms, 7 bands): from 2 s (48 irreducible k-points) to 5 s (105 irreducible k-points) on 4 vCPUs (AMD EPYC), summing to 11 s.", "Together these used 22 vCPU-minutes."]}}